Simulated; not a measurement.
{"formula": "Mg3RhPd2Ga3", "space_group": "P-62m", "property": "electric field gradients and quadrupole couplings", "method": {"name": "r²SCAN", "program": "dft", "known_error": "In our tests on 74 crystals, 83 quadrupole couplings of various elements lay typically 10% from the measured ones, and within 25% four times in five, though small ones can be far off."}, "notes": ["The gradients are for atoms at rest. Vzz is the tensor's principal value of largest size. A coupling is the size of eQVzz/h, for the isotope's tabulated quadrupole moment Q (Stone, IAEA, INDC(NDS)-0833, 2021)."], "caution": "Some of these results are doubtful; see the notes after them.", "structure": {"cell": {"a": 7.289, "c": 3.134}, "sites": [["Mg", "3f", 0.3853, 0, 0], ["Rh", "1a", 0, 0, 0], ["Pd", "2d", "1/3", "2/3", 0.5], ["Ga", "3g", 0.7201, 0, 0.5]], "relaxed_in": "r²SCAN", "starting_structure": "a calculated one from the Alexandria database"}, "values": {"sites": {"Mg": {"Vzz_1e21_V_per_m2": -0.63, "asymmetry": 0.41, "isotope": "25Mg", "quadrupole_coupling_size_MHz": 3.05, "highest_NQR_line_MHz": 0.889}, "Rh": {"Vzz_1e21_V_per_m2": 4.61, "asymmetry": 0.0}, "Pd": {"Vzz_1e21_V_per_m2": null}, "Ga": {"Vzz_1e21_V_per_m2": -6.42, "asymmetry": 0.56, "Vzz_axis": "at right angles to c", "isotope": "69Ga", "quadrupole_coupling_size_MHz": 26.5, "highest_NQR_line_MHz": 13.9}}}, "ground_state": {"method": "r²SCAN", "program": "dft", "energy_above_hull_meV_per_atom": 34, "magnetic_order": "none"}, "notes_on_the_results": {"notes": ["In 10²¹ V/m², Vzz comes out as +0.04 (asymmetry 0.00) at Pd. That isn't given as a value, since it changes much with the k-points.", "By Löwdin's projections, Ga's p orbital along the axis of Vzz holds 0.95 electrons, and the two across it 0.84 each on average. These counts move charge from anions to cations, so they compare only between sites with like neighbours, and to about 0.03 electron. In our tests an imbalance of under 0.2 electron followed the gradient poorly.", "At Mg and Rh, a coarser mesh of k-points may change the gradient by up to a quarter, or by 0.04 × 10²¹ V/m² where it is small."]}, "run_times": {"this_property": ["r²SCAN single point with electric field gradients (9 atoms, 3,146 k-points): 18 s on 16 vCPUs (AMD EPYC).", "r²SCAN single point with electric field gradients (9 atoms, 1,620 k-points): 37 s on 4 vCPUs (AMD EPYC).", "r²SCAN single point (9 atoms, 784 k-points): 29 s on 4 vCPUs (AMD EPYC).", "Together these used 9.2 vCPU-minutes."]}}